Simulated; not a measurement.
{"formula": "C11H10O3N2S", "space_group": "Cm", "property": "band gap", "method": {"name": "HSE06, without phonons or spin–orbit coupling, but for the values that name the coupling", "program": "dft", "known_error": "In our tests on crystals of molecules or rare-gas atoms, HSE06's gap was 2 to 4.6 eV narrower than our G₀W₀'s and 3.8 narrower than one measured band gap, though 0.3 above one edge of absorption."}, "notes": ["Coordinates of k are in the reciprocal axes of the conventional cell."], "structure": {"cell": {"a": 10.587, "b": 9.125, "c": 5.33, "beta": 94.75}, "sites": [["C", "2a", 0, 0, 0], ["C", "2a", 0.0285, 0, 0.7549], ["C", "2a", 0.2065, 0, 0.0647], ["C", "4b", 0.027, 0.4154, 0.3605], ["C", "4b", 0.0525, 0.3817, 0.6437], ["C", "4b", 0.1921, 0.4148, 0.722], ["C", "4b", 0.3952, 0.1278, 0.2581], ["H", "2a", 0.9058, 0, 0.0624], ["H", "2a", 0.9662, 0, 0.5841], ["H", "4b", 0.0158, 0.2772, 0.7036], ["H", "4b", 0.0961, 0.3628, 0.2488], ["H", "4b", 0.2194, 0.3701, 0.9083], ["H", "4b", 0.2545, 0.3672, 0.5908], ["O", "2a", 0.4867, 0, 0.7565], ["O", "4b", 0.3509, 0.2497, 0.2372], ["N", "2a", 0.1016, 0, 0.1761], ["N", "2a", 0.3275, 0, 0.1936], ["S", "2a", 0.1892, 0, 0.7399]], "relaxed_in": "r²SCAN+rVV10", "starting_structure": "a measured one from the Crystallography Open Database"}, "values": {"band_gap_eV": 5.16, "gap_type": "indirect", "valence_top_at": "zone-boundary point k = (0, 0, 0.5)", "conduction_bottom_at": "zone-boundary point k = (1, 0, 0)", "least_direct_gap_eV": 5.21, "least_direct_gap_at": "zone-boundary point k = (0, 0, 0.5)", "band_gap_with_spin_orbit_eV": 5.16}, "ground_state": {"method": "r²SCAN+rVV10", "program": "dft", "energy_above_hull_meV_per_atom": 242, "band_gap_eV": 4.19, "magnetic_order": "none"}, "notes_on_the_results": {"notes": ["Spin–orbit coupling doesn't change the gap in r²SCAN on this structure, and so is taken not to change HSE06's.", "The remaining notes are on the crystal's structure and ground state.", "Its volume ends 6% smaller than in the measured structure from which it began. The calculation leaves out thermal and zero-point expansion."]}, "run_times": {"this_property": ["HSE06 single point with band energies (27 atoms, 24 k-points, bands at 5 k-points): 20 s on 16 vCPUs (AMD EPYC).", "r²SCAN single point (27 atoms, 48 k-points): 15 s on 4 vCPUs (AMD EPYC).", "r²SCAN single point (27 atoms, 147 k-points): 10 s on 16 vCPUs (AMD EPYC).", "r²SCAN single point with band energies, 2 runs (27 atoms, 48 k-points): 6 s (bands at 31 k-points) and 12 s (bands at 89 k-points) on 16 vCPUs (AMD EPYC).", "r²SCAN+SOC single point with band energies (27 atoms, 48 k-points, with a search for the band edges over many further k-points): 40 s on 16 vCPUs (AMD EPYC).", "Together these used 24 vCPU-minutes.", "Of these, the runs added for a study of the band edges with spin–orbit coupling (methods run: r²SCAN, r²SCAN+SOC) used 19 vCPU-minutes.", "A calculation may also rest on runs that weren't added for it."]}}